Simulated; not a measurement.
{"formula": "Y3In", "space_group": "I4/mmm", "property": "magnetic ordering temperature, exchange couplings and magnons", "method": {"name": "r²SCAN linear response, with a classical Monte Carlo", "program": "The DFT code and UppASD 6.0.2"}, "notes": ["The spins are turned slightly, with all the electrons free to relax, and the energy is mapped on E = −Σ J e·e over pairs of unit vectors, so a positive J favours parallel spins.", "The response is on a k-mesh of 512 points, with 92 empty bands and a smearing of 0.1 eV.", "The Curie–Weiss temperature is much rougher than an ordering temperature, and can have the wrong sign where couplings compete.", "A coupling's neighbours are the number of such pairs that an atom of its first site has, on average.", "An element's sites are numbered as they come in the structure.", "The remaining notes are on the crystal's structure and ground state.", "r²SCAN can give a metal moments that are too large, or that the real one lacks, and can choose the wrong order."], "caution": "Some of these results are doubtful; see the notes after them.", "structure": {"cell": {"a": 4.828, "c": 19.896}, "sites": [["Y", "4c", 0, 0.5, 0], ["Y", "4d", 0, 0.5, 0.25], ["Y", "4e", 0, 0, 0.1216], ["In", "4e", 0, 0, 0.3756]], "relaxed_in": "r²SCAN", "starting_structure": "a calculated one from the Alexandria database"}, "values": {"neel_temperature_K": 206, "mean_field_temperature_K": 252, "curie_weiss_temperature_K": -20, "model_keeps_the_order": true, "magnon_bandwidth_meV": 152, "fastest_magnon_speed_km_per_s": 45, "mean_spins_with_what_they_induce_μB": {"Y3": 1.17}, "chief_couplings": [{"pair": "Y3–Y3", "distance_Å": 4.83, "neighbours": 1, "spins": "opposed", "J_meV": -7.09}, {"pair": "Y3–Y3", "distance_Å": 4.83, "neighbours": 4, "spins": "parallel", "J_meV": 6.05}, {"pair": "Y3–Y3", "distance_Å": 6.15, "neighbours": 4, "spins": "opposed", "J_meV": -2.34}, {"pair": "Y3–Y3", "distance_Å": 6.83, "neighbours": 4, "spins": "opposed", "J_meV": -2.93}, {"pair": "Y3–Y3", "distance_Å": 6.83, "neighbours": 4, "spins": "parallel", "J_meV": 1.67}, {"pair": "Y3–Y3", "distance_Å": 8.37, "neighbours": 4, "spins": "opposed", "J_meV": -1.38}, {"pair": "Y3–Y3", "distance_Å": 9.66, "neighbours": 4, "spins": "parallel", "J_meV": -0.87}, {"pair": "Y3–Y3", "distance_Å": 10.8, "neighbours": 8, "spins": "parallel", "J_meV": 0.74}, {"pair": "Y3–Y3", "distance_Å": 10.8, "neighbours": 4, "spins": "opposed", "J_meV": -0.27}]}, "ground_state": {"method": "r²SCAN", "program": "dft", "energy_above_hull_meV_per_atom": 62, "magnetic_order": "antiferromagnetic"}, "notes_on_the_results": {"notes": ["With all its spins parallel, the crystal lies 12 meV per spin above this order in r²SCAN, which is far less than in the model. So its spins don't follow the model, and none of these values can be relied on.", "In this calculation it is a metal. The moment on Y1 (0.12 μB) counts as induced, and not as a spin.", "All of one atom's couplings add up to: Y3 +65.1 meV. In such a sum each counts as positive where it favours this order. The model fades them out between 7 and 14 Å, and each sum is of the faded ones, though the chief couplings are given whole. In the model, parallel spins lie 35 meV per spin above this order, with the structure held.", "In the model this order is stable against every small turn, so no spiral, canting or other order lies lower.", "Moments this small change their size as they turn, which the model leaves out, so the temperatures may be wrong by a factor of two or more.", "The magnons are from linear spin-wave theory without anisotropy. The higher magnons would be broadened by the electrons' spin flips. The model holds these small moments at a fixed size, so its magnons may be far off.", "The remaining notes are on the crystal's structure and ground state.", "Another structure of this formula, one from the Materials Project in space group P6_3/mmc, lies 42 meV per atom below the crystal.", "In its magnetic order, a distortion shifts atoms by up to 0.01 Å, which is averaged out in the structure that is given."]}, "run_times": {"this_property": ["r²SCAN single point (8 atoms, 64 k-points, spin-polarised, light settings): 33 s on 4 vCPUs (Intel Xeon).", "r²SCAN single point with exchange couplings (8 atoms, 512 k-points, spin-polarised): 27 min on 16 vCPUs (Intel Xeon).", "UppASD, classical Heisenberg Monte Carlo temperature scan with the model's ground state and spin waves (2 spins and 93 couplings per cell, supercells of some thousands of spins): 19 s on 16 vCPUs (Intel Xeon).", "Together these used 7.4 vCPU-hours."]}}